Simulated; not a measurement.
{"formula": "CeHf7O16", "space_group": "P-1", "property": "Bader charges", "method": {"name": "r²SCAN, with Bader's analysis of the density", "program": "our DFT code", "known_error": "In our tests on over 100 crystals, our DFT code's and VASP's mean charges of an element differed by 0.01 e in the median, and by about 0.3 e at most, in perchlorates, where our DFT code's match a calculation with all the electrons."}, "notes": ["Sites are numbered by element in the order of the structure's list, and are given only where an element's atoms differ by 0.05 e or more.", "A Bader charge is not an oxidation state: in a salt it's usually smaller, and in an alloy it also counts how the atoms share the space.", "Our own script averages the atoms' charges, and gives any maximum of the density on a bond between two like atoms of a non-metal or metalloid to those atoms.", "The values leave out spin–orbit coupling.", "The remaining notes are on the crystal's structure and ground state.", "The gap in r²SCAN is typically 20 to 30% too narrow, by our tests."], "values": {"mean_charges_e": {"Ce": 2.41, "Hf": 2.73, "O": -1.34}, "charges_of_unlike_sites_e": {"O1": -1.34, "O2": -1.28, "O3": -1.39, "O4": -1.35, "O5": -1.35, "O6": -1.36, "O7": -1.34, "O8": -1.29, "O9": -1.34, "O10": -1.28, "O11": -1.39, "O12": -1.39, "O13": -1.38, "O14": -1.35, "O15": -1.34, "O16": -1.34}, "mean_basin_volumes_Å3": {"Ce": 14.7, "Hf": 9.9, "O": 12.6}}, "structure": {"cell": {"a": 8.584, "b": 8.612, "c": 9.554, "alpha": 110.58, "beta": 107.66, "gamma": 105.43}, "sites": [["Ce", "2i", 0.1283, 0.1184, 0.2786], ["Hf", "2i", 0.1264, 0.6138, 0.7828], ["Hf", "2i", 0.1665, 0.9082, 0.5343], ["Hf", "2i", 0.1692, 0.4147, 0.0368], ["Hf", "2i", 0.3324, 0.5979, 0.4696], ["Hf", "2i", 0.3392, 0.0962, 0.9654], ["Hf", "2i", 0.3753, 0.3843, 0.7178], ["Hf", "2i", 0.3787, 0.8784, 0.215], ["O", "2i", 0.086, 0.6326, 0.3987], ["O", "2i", 0.0994, 0.1407, 0.9066], ["O", "2i", 0.1112, 0.6467, 0.0144], ["O", "2i", 0.1116, 0.1478, 0.5237], ["O", "2i", 0.1328, 0.3654, 0.2395], ["O", "2i", 0.1457, 0.8486, 0.7405], ["O", "2i", 0.2375, 0.4476, 0.8582], ["O", "2i", 0.2383, 0.9346, 0.356], ["O", "2i", 0.2625, 0.5519, 0.6414], ["O", "2i", 0.275, 0.0464, 0.137], ["O", "2i", 0.3675, 0.1541, 0.7632], ["O", "2i", 0.3691, 0.6546, 0.2631], ["O", "2i", 0.3919, 0.8456, 0.9838], ["O", "2i", 0.3981, 0.3623, 0.4954], ["O", "2i", 0.4131, 0.8728, 0.6079], ["O", "2i", 0.4131, 0.3733, 0.1085]], "relaxed_in": "r²SCAN", "starting_structure": "an ordered model of a disordered alloy, made by putting other elements into a structure from the Materials Project or the Crystallography Open Database and relaxing it with the learned potential PET-OMat"}, "ground_state": {"method": "r²SCAN", "program": "our DFT code", "energy_above_hull_meV_per_atom": 33, "magnetic_order": "none"}, "run_times": {"this_property": ["Our DFT code, r²SCAN single point with Bader charges (48 atoms, 80 k-points): 53 s on 16 vCPUs (AMD EPYC)."]}}